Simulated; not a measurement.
{"formula": "CuSbSe2", "space_group": "Pnma", "property": "point defect", "of": {"defect": "Cr on Cu's site"}, "method": {"name": "DD-RSH-CAM supercell at one k-point, with the atoms held where r²SCAN+rVV10 left them after a search in PBEsol, and corrected for its size", "program": "Our DFT code for the hybrid's energies, with VASP 6.6.1 for the search and the defect's orbitals, our DFT code for the band gap and the permittivities, and pydefect 0.10.1 for the correction", "known_error": "Only four levels of V to Ni in semiconductors were checked, which were 0.5 eV from measured ones on average and up to 1.2. Those checks against measurement, and any on this hybrid's levels in the notes, took its energies from VASP, and weren't repeated with our DFT code's, which are used here."}, "notes": ["Charges from +3 to −1 were calculated, in a supercell of 64 atoms whose images lie 10.2 Å apart. There, at one mean-value k-point, away from Γ, VASP relaxed 27 defect structures with PBEsol, and then, with r²SCAN+rVV10, the best at each charge that the defect held. A relaxation stops, often at its first step in the second functional, once it is predicted to gain under 4 meV more in the first or 8 meV in the second, and that gain is counted. One that runs out of steps may have up to 50 meV left. The size correction (after Kumagai and Oba) uses a static permittivity of 16 to 55 by axis.", "Where Cr has a partly filled d or f shell, its levels are less sure, since its structures and spins come from semilocal functionals, and a hybrid too can misplace such a shell.", "Only the nearest neighbours are listed, so longer bonds may be left out.", "The remaining notes are on the crystal's structure and ground state.", "r²SCAN+rVV10 puts Cu's and Ag's filled d levels too high, so such a compound's gap is typically 0.6 to 1.1 eV too narrow, and can close."], "structure": {"cell": {"a": 6.347, "b": 3.969, "c": 14.923}, "sites": [["Cu", "4c", 0.2462, 0.25, 0.1716], ["Sb", "4c", 0.2749, 0.25, 0.9404], ["Se", "4c", 0.1213, 0.25, 0.3236], ["Se", "4c", 0.3756, 0.25, 0.5972]], "relaxed_in": "r²SCAN+rVV10", "starting_structure": "a calculated one from the Materials Project"}, "values": {"host_band_gap_eV": 1.31, "stable_charges": [1, 0], "transition_levels": [{"charges": "+1/0", "above_valence_band_eV": 0.87, "below_conduction_band_eV": 0.44}]}, "ground_state": {"method": "r²SCAN+rVV10", "program": "our DFT code", "energy_above_hull_meV_per_atom": 0, "magnetic_order": "none"}, "notes_on_the_results": {"notes": ["VASP then ran DD-RSH-CAM on four of the defect's structures and on the perfect cell, with the atoms held. Those are the states that were stable in r²SCAN or might become so, with any other spin that lay lowest in PBEsol but that neither of the two could hold, and the hybrid hasn't tested any other charge. The valence-band top is the perfect cell's highest level, moved by r²SCAN's step from its k-point to the true top, and the gap of 1.3 eV is DD-RSH-CAM's by our DFT code. These values leave out spin–orbit coupling, which narrows the ground state's gap by 0.04 eV. DD-RSH-CAM's share of exact exchange falls from 100% at short range to 6% at long range, which is the inverse of the crystal's electronic permittivity, and is half way between at 0.4 Å. In our tests DD-RSH-CAM gives Cu₂O its measured gap, but makes those of CuCl, CuBr and CuI 0.5 to 0.8 eV too wide. Our DFT code then ran each of VASP's DD-RSH-CAM supercells again, with its own PAW files, starting from VASP's spins, and sought no other spin. The hybrid's energies and forces, the potentials for its size corrections and the perfect cell's levels are all our DFT code's. VASP's runs give only the shapes and heights of the defect's orbitals, which decide whether a state counts, and the atoms' shares of the spin.", "As the Fermi level rises through the gap, the defect's charge goes from +1 to 0. (+1/0) lies 0.87 eV above the valence-band top and 0.44 eV below the conduction-band bottom. No negative state was found to be stable in the gap.", "Counting from the valence-band top, the study from r²SCAN+rVV10's energies, in HSE06's gap of 1.2 eV, has (+1/0) at 0.65 eV. That puts (+1/0) 0.55 eV below HSE06's conduction-band bottom.", "At a charge of +1, with four unpaired electrons and 93% of the atoms' spin on one Cr, it has 4 Se at 2.46 to 2.52 Å, where Cu had 4 Se at 2.40 Å. At a charge of 0, with five unpaired electrons and 88% of the atoms' spin on one Cr, it has 4 Se at 2.52 Å, where Cu had 4 Se at 2.40 Å.", "In DD-RSH-CAM some of the charge is in a band at a charge of +3 and +2, so those are left out."]}, "run_times": {"this_property": ["Our DFT code, r²SCAN DFPT permittivity and Born charges with their ground state (16 atoms, 72 k-points, 200-point k-mesh for the density and further k-points of its own for the field's response): 4.7 min on 16 vCPUs (AMD EPYC).", "Our DFT code, RPA@r²SCAN dielectric matrix at one q-point with its ground state (16 atoms, 4 k-points, 1,568 empty bands, 150 eV screening cutoff): 78 s on 16 vCPUs (AMD EPYC).", "Our DFT code, DD-RSH-CAM single point (16 atoms, 64 k-points): 4.2 min on 32 vCPUs (AMD EPYC).", "Our DFT code, DD-RSH-CAM's screened stand-in single point with band energies (16 atoms, 64 k-points, bands at 3 k-points): 4.0 min on 32 vCPUs (AMD EPYC).", "Our DFT code, r²SCAN single point, 2 runs (16 atoms): 11 s (24 k-points) and 31 s (112 k-points) on 4 vCPUs (AMD EPYC).", "Our DFT code, r²SCAN single point with band energies, 3 runs (16 atoms, 72 k-points): from 9 s (bands at 32 k-points) to 17 s (bands at 95 k-points) on 16 vCPUs (AMD EPYC), summing to 36 s.", "Our DFT code, r²SCAN single point with band energies, 2 runs (16 atoms): 22 s (72 k-points, bands at 6 k-points) and 24 s (64 k-points, bands at 4 k-points) on 4 vCPUs (AMD EPYC).", "Our DFT code, HSE06 single point with band energies (16 atoms, 64 k-points, bands at 3 k-points): 3.3 min on 32 vCPUs (AMD EPYC).", "Our DFT code, HSE06 single point (16 atoms, 64 k-points): 2.2 min on 32 vCPUs (AMD EPYC).", "Our DFT code, r²SCAN DFPT Γ-point phonons, permittivity and Born charges with their ground state (16 atoms, 72 k-points, 200-point k-mesh for the density and further k-points of its own for the field's response): 6.0 min on 16 vCPUs (AMD EPYC).", "pydefect, finite-size charge corrections, 32 runs: 2 to 5 s each on 4 vCPUs (AMD EPYC), summing to 90 s.", "Our DFT code, DD-RSH-CAM single point of a supercell, 5 runs (64 atoms, 1 k-point): from 6.0 min to 71 min (spin-polarised) on 4 vCPUs (Intel Xeon), summing to 2.7 h.", "Its runs, timed or not, include those on the perfect crystal, and the semilocal search for the defect's structures."]}}